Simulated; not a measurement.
{"formula": "BaS", "space_group": "Fm-3m", "property": "relaxed structure and ground state", "method": {"name": "revPBE+D3", "program": "dft", "in_general": "The crystal is relaxed with density functional theory in a plane-wave PAW code, using revPBE+D3, with spin. That is revPBE, a GGA functional, with the D3(BJ) correction for dispersion forces. DFT starts from a learned potential's guess (PET-MAD or PET-OMat) where that lies near the starting structure, and from the starting structure too where the guess goes far. A few collinear magnetic orders are tried wherever a moment survives, and the relaxation keeps the starting symmetry unless such an order lowers it. All this is at 0 K, for perfectly ordered crystals, without zero-point energy, spin–orbit coupling or a Hubbard U."}, "values": {"volume_Å3_per_atom": 32.15, "density_g_per_cm3": 4.37, "formation_energy_eV_per_atom": -2.223, "band_gap_eV": 2.3, "least_direct_gap_eV": 2.39, "magnetic_order": "none"}, "structure": {"cell": {"a": 6.36}, "sites": [["Ba", "4a", 0, 0, 0], ["S", "4b", 0.5, 0.5, 0.5]], "relaxed_in": "revPBE+D3", "starting_structure": "a measured one from the Crystallography Open Database", "before_relaxation": {"space_group": "Fm-3m", "cell": {"a": 6.388}, "sites": [["Ba", "4a", 0, 0, 0], ["S", "4b", 0.5, 0.5, 0.5]]}}, "measured": ["Measured at an unlisted temperature: a = 6.388 Å (Wyckoff, Crystal Structures, volume 1, 1963; COD 9008600). The relaxed volume is 1.3% smaller."], "notes_on_the_results": {"notes": ["Relaxed BaS: space group Fm-3m, 2 atoms in the primitive cell, 32.15 Å³ per atom, 4.37 g/cm³", "Neighbours: Ba has 6 S at 3.18 Å [BaS₆ octahedron]. S has 6 Ba at 3.18 Å.", "Formation energy: −2.223 eV per atom, from bcc Ba (space group Im-3m) and orthorhombic S₈ (space group Fddd).", "Magnetism: no moments survive from a start with parallel spins.", "Band gap (revPBE+D3): 2.30 eV, indirect, from Γ to X. The least direct gap is 2.39 eV, at X."]}, "run_times": {"this_calculation": ["revPBE+D3 single point, 2 runs (2 atoms): 1 s (9×9×9 k-mesh) and 6 s (5×5×5 k-mesh, spin-polarised) on 4 vCPUs (Intel Xeon).", "revPBE+D3 relaxation (2 atoms, 5×5×5 k-mesh, 4 steps): 2 s on 4 vCPUs (Intel Xeon).", "revPBE+D3 single point with band energies, 3 runs (2 atoms, 5×5×5 k-mesh): from 1 s (bands at 6 k-points) to 3 s (bands at 48 k-points) on 4 vCPUs (Intel Xeon), summing to 6 s.", "s-dftd3, D3 dispersion energies at several volumes (2 atoms): 1 s on 4 vCPUs (AMD EPYC).", "Together these used 64 vCPU-seconds."]}}